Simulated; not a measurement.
{"formula": "Sr3NiGe2O8", "space_group": "P-3m1", "property": "altermagnetism and spin splitting", "method": {"name": "r²SCAN+U (U = 2.4 eV on Ni)", "program": "dft", "known_error": "Its classing of a given order agreed with a second analysis for all 137 antiferromagnets in our tests, so it is as sure as the calculated order and structure."}, "notes": ["These values belong to the calculated collinear order, which may well not be the real one, and another order would have others.", "The remaining notes are on the crystal's structure and ground state.", "In our tests on oxides of divalent Mn or Ni, the gap in r²SCAN with a U was mostly too narrow, by up to 1.8 eV.", "r²SCAN+U can choose the wrong magnetic order, or give one to a crystal that really has none."], "values": {"is_altermagnet": false, "largest_spin_moment_within_a_sphere_μB": 1.73}, "structure": {"cell": {"a": 5.554, "c": 7.055}, "sites": [["Sr", "1a", 0, 0, 0], ["Sr", "2d", "1/3", "2/3", 0.3551], ["Ni", "1b", 0, 0, 0.5], ["Ge", "2d", "1/3", "2/3", 0.7879], ["O", "2d", "1/3", "2/3", 0.0296], ["O", "6i", 0.1666, 0.8334, 0.6851]], "relaxed_in": "r²SCAN+U (U = 2.4 eV on Ni)", "starting_structure": "a calculated one from the Alexandria database"}, "ground_state": {"method": "r²SCAN+U", "program": "dft", "energy_above_hull_meV_per_atom": 44, "magnetic_order": "antiferromagnetic"}, "notes_on_the_results": {"notes": ["In the calculated order, spins are opposed in 2/3 of the Ni–Ni pairs at 5.55 Å and in none at 7.06 Å. The real crystal's pattern can be another.", "It isn't an altermagnet, since a translation takes one spin's atoms to the other's, which makes the two spins' bands the same at every k-point. None of the orders that were searched is one."]}}